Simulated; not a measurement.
{"formula": "Pd3AuSn6", "space_group": "R-3m", "property": "Mössbauer parameters", "of": {"nucleus": "119Sn"}, "method": {"name": "r²SCAN", "program": "dft", "known_error": "In our tests its isomer shifts missed 27 measured ones by 0.12 mm/s on average, and its splittings were typically a quarter off, and too large for tin(II)."}, "notes": ["The parameters are for atoms at rest. Velocities are for the γ ray of 23.87 keV. The splitting has the sign of eQVzz, for the excited level's tabulated quadrupole moment Q of −132 mb (Stone, IAEA, INDC(NDS)-0833, 2021). A site's number counts its element's sites in the structure's order.", "The isomer shift is against CaSnO₃ or SnO₂, from the density at the nucleus by a straight line that is fitted to the measured shifts of 27 sites. How well it ranks similar crystals hasn't been tested.", "Spin–orbit coupling is left out, which can move the gradients at and beside Au and Sn. In our tests it moved some heavy elements' by next to nothing, and Bi's in Bi₂Se₃ by over half."], "values": {"sites": {"Sn1": {"isomer_shift_mm_per_s": 2.13, "quadrupole_splitting_mm_per_s": -0.33, "Vzz_1e21_V_per_m2": 3.93, "asymmetry": 0, "Vzz_axis": "along c (towards a neighbouring Pd)"}, "Sn2": {"isomer_shift_mm_per_s": 2.32, "quadrupole_splitting_mm_per_s": -0.63, "Vzz_1e21_V_per_m2": 7.64, "asymmetry": 0, "Vzz_axis": "along c"}, "Sn3": {"isomer_shift_mm_per_s": 2.08, "quadrupole_splitting_mm_per_s": -0.06, "Vzz_1e21_V_per_m2": 0.73, "asymmetry": 0, "Vzz_axis": "along c (towards a neighbouring Pd)"}}, "mean_isomer_shift_mm_per_s": 2.18}, "structure": {"cell": {"a": 4.419, "c": 39.393}, "sites": [["Pd", "3a", 0, 0, 0], ["Pd", "6c", 0, 0, 0.43], ["Au", "3b", 0, 0, 0.5], ["Sn", "6c", 0, 0, 0.073], ["Sn", "6c", 0, 0, 0.2032], ["Sn", "6c", 0, 0, 0.36]], "relaxed_in": "r²SCAN", "starting_structure": "a guess, made by putting other elements into another crystal's structure, and relaxing or resizing it with learned potentials"}, "ground_state": {"method": "r²SCAN", "program": "dft", "energy_above_hull_meV_per_atom": 3, "magnetic_order": "none"}, "notes_on_the_results": {"notes": ["At Sn3, a coarser mesh of k-points changes the quadrupole splitting by 0.01 mm/s.", "By Löwdin's projections, Sn1's valence shell holds 1.47 s and 2.52 p electrons, of which the p orbital along the axis of Vzz holds 0.83 electrons, and the two across it 0.85 each on average; Sn2's valence shell holds 1.63 s and 2.55 p electrons, of which the p orbital along the axis of Vzz holds 0.79 electrons, and the two across it 0.88 each on average; Sn3's valence shell holds 1.44 s and 2.53 p electrons, of which the p orbital along the axis of Vzz holds 0.84 electrons, and the two across it 0.85 each on average. These counts move charge from anions to cations, so they compare only between sites with like neighbours, and to about 0.03 electron. In our tests an imbalance of under 0.2 electron followed the gradient poorly. In a few test crystals an s electron was worth about +3.6 mm/s of shift, and a p electron −0.4."]}, "run_times": {"this_property": ["r²SCAN single point with electric field gradients, 2 runs (10 atoms): 10 s (1,024 k-points) and 16 s (2,000 k-points) on 16 vCPUs (AMD EPYC).", "r²SCAN single point (10 atoms, 432 k-points): 29 s on 4 vCPUs (AMD EPYC).", "Together these used 8.9 vCPU-minutes."]}}